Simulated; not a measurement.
{"film": "IrAl", "face": "IrAl(110)", "precursor": "IrCp(CO)2", "co_reactants": ["Al(CH3)3", "H2"], "abbreviations": {"CpH": "cyclopentadiene, C5H6", "Cp": "cyclopentadienyl, C5H5"}, "about": "A calculated cycle of thermal atomic layer deposition (ALD), in growth on one face of the film itself, so it says nothing of nucleation on another material. Its values are calculated, and use a measurement only where they say so. The precursor and the process may never have been tried, and volatility wasn't calculated. * marks an adsorbed species, (g) a gas and (s) a solid. Formulas show which atoms are joined, and no multiple bonds.", "caveat": "In rev-vdW-DF2's tests of this slab with Cl, CO and an adatom, a finer k-mesh than the energies' moved an energy of adsorption by up to 0.04 eV (2.2%), a wider cell (where the site was the same) by 0.02 eV (1.0%), and more held layers by 0.08 eV (4.1%), where the percentages are of those energies' mean size.", "series": ["Thermal ALD on IrAl(110) with Al(CH3)3 and then H2, in which the metal's precursor changes", "Thermal ALD on IrAl(110) from IrCp(CO)2, in which the co-reactant changes", "Thermal ALD from IrCp(CO)2 and Al(CH3)3 and then H2, in which the film or its face changes"], "conditions": "IrCp(CO)2 at 10 Pa for 2 s, then Al(CH3)3 at 100 Pa for 10 s, then H2 at 100 Pa for 10 s, each followed by 5 s in vacuum. Single Al(CH3)3 units are in equilibrium with larger molecules, which are taken to land as such units with no barrier.", "method": {"slab": "The slab was cut from the crystal at rev-vdW-DF2's lattice (a = 3.006 Å), and is 6.5 Å thick, with its lowest 50% of atoms held and Al and Ir outermost. In rev-vdW-DF2 it had the lowest surface energy, by only 1 to 3%, of 8 endings of 5 low-index faces that aren't polar, each in its smallest cell, at chemical potentials midway between those of the film's equilibria with its two neighbouring solids.", "dft": "Plane-wave PAW DFT in our DFT code. Each adsorbed fragment and each step was calculated alone on a slab about 11 to 14 Å wide. Learned potentials proposed poses and paths, and rev-vdW-DF2 gave the structures and the adsorbates' harmonic vibrations. r²SCAN+rVV10, optB88-vdW and RPBE are single points on those. optB88-vdW is close kin to rev-vdW-DF2, so their agreement shows little. RPBE has no dispersion, and can leave a molecule unbound on those structures, which acts as a false barrier to its landing, so its kinetics means little for bulky precursors.", "network": "The steps were listed by rule: the loss of each ligand, the scissions of small fragments, chosen transfers of H and of ligands, and the ways to volatile products. A step outside that list may be faster. A metal complex or silane that any of our cycles doses is taken only in the pose in which it lands, even where a step makes it on the face. Some have a form that is lower by 0.2 to about 2 eV, so such a step can be far too slow. A larger ligand breaks down only by the one or two routes that a rough search with the learned potential PET-MAD found easiest, and takes H in one order. That choice matters: for one Ru precursor, adding other cycles' carbon fragments cut the growth 7 to 600 times, and the precursor's own deposition thousands of times. The co-reactant by itself runs on all this cycle's steps, which depend on the precursor's ligands, so its own deposit, and whether growth counts as self-limited, can differ greatly between cycles on one face.", "rates": "Harmonic transition-state theory, on the adsorbates' own modes less a saddle's lowest, with those under 50 cm⁻¹ raised to that, and ideal gases with their full entropy. There's no tunnelling, and equivalent paths count once. Diffusion and a molecule's landing in its adsorbed state are assumed to have no barrier. An atom joins or leaves a solid, with no barrier, as a bare adatom. On a flat face a lone one usually lies well above the solid, so the last ligand may leave more easily at a real step or island. A metal atom can also do so with one of the face's O, as at a kink, and in a further run with one halogen. Either can give etching, which may or may not be real. Where DFT's layers of a compound film's own elements, or of Al or Zn, gather into islands, atoms also pass straight between those and the solids, which can speed etching as well as growth, though a step's values are a lone adatom's. Other atoms first have to leave theirs.", "simulation": "Our own mean-field rate equations, with 15 sites a nm² and nothing fitted to measurements, ran from the clean face for up to 100 cycles. Residues can go on building up for thousands, so even a growth that isn't marked as still changing may later fall, or stop. By-products never return, one with a metal, Si or B but no C or H leaves no faster than its vapour pressure in that functional allows (where it isn't also a reactant, and the calculated solids and 100 Pa of O2 can make it up; RPBE's is often many powers of ten above the others', and can give false etching), and the face keeps its structure. In a cycle, residues stay on top and block the face, and a solid that their chemical potentials favour is only noted. The precursor was also run by itself, on the steps that all its cycles on this face share, and once more with its metal's carbides, nitrides, oxides and phosphides free to grow and one atomic layer of the film within reach. Any carbon of its own can also become graphite, with no barrier, in a third such run, and in no other. In those three its own O, and its N except on a nitride, are crowded as its other fragments are. No other solid has a surface of its own, so the model can miss the growth of an oxide that ends a real window. The cycles ended sooner only where they repeated exactly, or were very slow to integrate. Any others are marked as still changing if their deposit varied by over 5% plus 0.005 atoms a nm² in the last 30, unless they swing. A swing's mean can depend on the time steps. The metal and each calculated compound of the film's two elements can grow, with no barrier to nucleation or to mixing, though a bare metal atom reaches a compound only through its pure solid, and one atomic layer of the earlier film can react in each cycle, or in the whole of a reactant's run by itself. Many windows rest on that depth. Bare foreign adatoms that are under 1e-20 a site name no solid, unless the face also holds islands of them, or bare carbon chains.", "crowding": "A fragment's binding weakens as in DFT's layers of it, or of one with the same two or more atoms other than H, and steeply beyond the densest, which a small cell can make too sharp for a large ligand. Any other, and NH3, is raised by the layer's spreading pressure times its van der Waals footprint, and if it's volatile by at most its binding. Any attraction in DFT's layers is left out, unless single atoms gather into islands. A gas with a calculated vapour pressure counts as volatile above 1e-4 Pa, a sharp switch that can itself start or stop the growth. Only this cycle's own layers lend their curves, so another cycle on this face may crowd the same fragment differently. A molecule that may lie on top of the layer takes almost no room, so one that evaporates slowly can pile up past a layer. A metal complex's saddle is raised as its reactants are, and any other by the mean of its two sides. There are no hydrogen bonds between unlike species, so NH3 and H2O are hindered too much. In 5678 of our rev-vdW-DF2 calculations of a fragment or a saddle in a layer of another, made after this rule was chosen, the mean rise was 0.52 eV, and 0.80 eV by this rule, whose mean error was 0.50 eV (77% of the rises' mean size). 40% of those layers were of O, CO, Cl or F, and 75% on pure metals. A full layer can jam, since a step's products need their whole size in it, which can give a false lack of growth. Growth can be very sensitive to those sizes: making one residue 7% smaller cut one cycle's a hundredfold, and giving fragments that differ only in H their own sizes, in place of one, moved some onsets by over 200 K, in several functionals alike. The model also assumes that H crowds only H, that bare metal atoms crowd only each other, that a co-reactant's own O, N, halogen, Si, B, Al or Zn species crowd only each other (but for O beside a halide or oxide precursor), and that all the rest crowd each other. In DFT's layers those groups do crowd each other. The assumption stands in for a real layer's defects and for reactions on top of it, so the groups' amounts can add up to more than a real face holds. One further run has a single group. Where a layer was calculated in two cells, and its lone fragment binds more strongly in the wider one than in the narrower, that gain is left out, as is any smaller repulsion."}, "checks_against_measurements": ["This model missed our pass mark against published processes (70% of each outcome right, and temperatures within 50 K, better than guessing their median and 75% in order). So did an earlier version, whose cases guided its changes. It ran at its own doses, on flat faces, and is fitted to no case, but wasn't built blind to any. Growth counted, self-limited or not, at any temperature that the paper tried, unless one foreign solid stayed favoured. The figures are rev-vdW-DF2's. Its new cases are too few for a pass. Of 6 processes that grew the metal, it grew it in 3, but all of those are just old cases with one more dose. In 6 that grew an oxide or a nitride, it grew no metal, but nothing else either. For 7 precursors, its temperatures of decomposition were a mean 219 K from the published ones (42% of the absolute temperature; +162 K with its sign), or 120 K (23%; +40 K) if their carbon can become graphite, against 85 K for guessing their median. Many of the published ones are only upper bounds, and one is disputed. On the old cases, which are no test of the changes, it grew the metal in 19 of the 24 that did (RPBE in 4, and rev-vdW-DF2 in 2 if every adsorbate crowds every other), and wrongly in 3 of the 11 that didn't. It was off by 78 K (16%; +58 K) in 18 lowest reported temperatures of growth, against 47 K for guessing, and by 267 K (50%; +255 K) in 8 of decomposition, or 126 K (24%; +37 K) with graphite, against 86 K. Temperatures outside 50 to 650 °C count as those ends, and without graphite 9 of the 15 precursors didn't decompose below 650 °C. Most of the processes that grew the metal burn the ligands of Ru, Rh or Ir, and none confirms the model's growth from a chloride, or of a silicide or an aluminide.", "Against the tabulated enthalpies of 26 whole reactions of 12 precursors (halides, carbonyls and RuO₄), for each molecule of precursor, the mean absolute error was 1.57 eV (47% of the mean size) in rev-vdW-DF2, 1.59 (47%) in r²SCAN+rVV10, 1.94 (57%) in optB88-vdW and 1.76 (52%) in RPBE. Every one was too far uphill in every method, so the methods' spread doesn't show this error. VASP repeated three of them in all but RPBE, and was a further 0.05 to 0.36 eV uphill (2% to 13% of the error). In rev-vdW-DF2, 93 differences between them of over 0.3 eV (5.1 on average) were 15% off, and 95% had the right sign. So rev-vdW-DF2 missed our pass mark (0.5 eV and 15%). For 3 that burn two precursors' ligands, the mean absolute error was 5.53 eV (8.9% of the mean size) in rev-vdW-DF2, 4.46 (7.1%) in r²SCAN+rVV10, 5.67 (9.1%) in optB88-vdW and 4.88 (7.8%) in RPBE. So rev-vdW-DF2 missed our pass mark (the same).", "Against 15 barriers of small molecules on Ru, Rh, Ir and NiAl, derived from measurements (three are those of functionals that match molecular beams, one of them RPBE), the mean absolute error was 0.41 eV (46% of the mean size) in rev-vdW-DF2, 0.50 (55%) in r²SCAN+rVV10, 0.35 (39%) in optB88-vdW and 0.16 (18%) in RPBE. On average rev-vdW-DF2 put the 7 from the gas 0.56 eV (77%) too low, the 5 splittings on the surface 0.29 eV (31%) too low and the 3 recombinations 0.28 eV (22%) too high. In rev-vdW-DF2, 29 differences between them of over 0.2 eV (0.87 on average) were 58% off, and 86% had the right sign. So rev-vdW-DF2 missed our pass mark (0.2 eV and 25%, with differences under 50% off and 85% right in sign). RPBE met it. Trends between faces are barely tested. No measured case had a halogen, a precursor or a large ligand, or was on Mo or a silicide.", "Against 9 binding energies of H, O and small molecules on Ru, Rh and Ir, derived from measurements, the mean absolute error was 0.33 eV (29% of the mean size) in rev-vdW-DF2, 0.49 (43%) in r²SCAN+rVV10, 0.33 (29%) in optB88-vdW and 0.29 (25%) in RPBE. In rev-vdW-DF2, all of them were too strong. RPBE's error is mostly that of NH₃ and two alkanes, which it binds too weakly or not at all. In rev-vdW-DF2, 7 differences between them of over 0.2 eV (0.61 on average) were 25% off, and 100% had the right sign. So rev-vdW-DF2 missed our pass mark (0.2 eV and 25%, with differences under 50% off and 85% right in sign). Trends between faces are barely tested. No measured case had a halogen, a precursor or a large ligand, or was on Mo or a compound."], "this_network": {"fragments": 83, "steps": {"with a saddle": 114, "with no saddle on their lowest proposed path": 1, "with an estimated top": 4}, "layers": 15}, "how_steps_are_given": "Each functional's list is the reaction energy and the barrier (electronic, in eV), and log10 of the rate constant per second at 200, 300 and 400 °C. All are for the bare face, and count from reactants that lie apart, so crowding changes them. A rate is the constant times each reactant's coverage, and a landing's is for one site at its dose's pressure. The bonds and the prefactor are rev-vdW-DF2's, and the prefactor goes with the electronic barrier at 300 °C. The lists of fastest steps rank only scissions, chosen transfers and desorption, and not additions or most other reverse steps, which may be faster.", "cycle": {"simulation": "rev-vdW-DF2's at 275 °C", "outcome": "self-limited growth, with solid C favoured", "its last cycle's balance for each Ir atom, to two figures, without traces but with side reactions, which an endless supply of gas can make huge": "IrCp(CO)2(g) + 1.2 Al(CH3)3(g) → 0.89 IrAl(s) + 0.12 Ir(s) + 0.3 Al(CH3)2Cp(g) + 0.69 CpH(g) + 0.94 C2H2(g) + 2 CO(g) + H2(g) + 1.1 CH4(g)", "route": "One closed route along that cycle's net flows, for one unit of IrAl. Others run beside it, so its net reaction needn't be the balance.", "net": {"reaction": "IrCp(CO)2(g) + Al(CH3)3(g) + H2(g) → IrAl(s) + CpH(g) + 1/3 C2H2(g) + 2 CO(g) + 7/3 CH4(g)", "electronic energy, and free energy at 200, 300 and 400 °C with each gas at 1 bar, in eV": {"rev-vdW-DF2": [-1.19, -2.62, -2.93, -3.22], "r²SCAN+rVV10": [-1.3, -2.73, -3.03, -3.32], "optB88-vdW": [-1.13, -2.56, -2.87, -3.16], "RPBE": [-1.19, -2.63, -2.93, -3.22]}, "agreement": "The functionals agree on the sign at 300 °C, where they differ by up to 0.16 eV, or 5% of its mean size.", "by_other_methods": {"about": "Enthalpy at 298 K, partly from measurement. The gases and the solid's free atoms are in each method, in Gaussians, with rev-vdW-DF2's vibrations. The atoms condense by their elements' measured enthalpies of sublimation (CRC Handbook, 2000), and a compound forms from its elements in rev-vdW-DF2. It has no spin–orbit coupling, whose lowering of a heavy atom would put deposition further downhill. No rate or simulation uses it. Against the tabulated enthalpies of 12 reductions of gaseous halides and oxides by H₂, the mean absolute error was 0.46 eV (20% of the mean size) in ωB97M-V, 0.55 (23%) in ωB97M(2) and 0.35 (15%) in CCSD(T). So ωB97M-V missed our pass mark (0.5 eV and 15%). On the 26 reactions by which the slabs' methods were checked, the mean absolute error was 0.72 eV (21% of the mean size) in ωB97M-V, 0.85 (25%) in ωB97M(2) and 0.32 (9.4%) in CCSD(T). On the 3 that burn ligands, the mean absolute error was 1.68 eV (2.7% of the mean size) in ωB97M-V, 1.68 (2.7%) in ωB97M(2) and 0.32 (2.1%) in CCSD(T) (on the 1 that gave a value). No scored case had Rh or Ir.", "enthalpy_at_25_°C_eV": {"CCSD(T)": -1.33, "ωB97M-V": -1.42, "ωB97M(2)": -0.65}}}, "doses": [{"dose": "IrCp(CO)2", "sum": "IrCp(CO)2(g) → Ir(s) + CCHCHCHC* + 2 CO(g) + H2(g)", "steps": [{"step": "IrCp(CO)2(g) → IrCp(CO)2*", "rev-vdW-DF2": [-2.86, 0.0, 3.7, 3.6, 3.6], "r²SCAN+rVV10": [-3.29, 0.0, 3.7, 3.6, 3.6], "optB88-vdW": [-2.76, 0.0, 3.7, 3.6, 3.6], "RPBE": [-1.23, 0.0, 3.7, 3.6, 3.6]}, {"step": "IrCp(CO)2* → IrCp(CO)* + CO*", "rev-vdW-DF2": [-0.61, 0.27, 9.9, 10.4, 10.8], "r²SCAN+rVV10": [-0.66, 0.23, 10.3, 10.7, 11.0], "optB88-vdW": [-0.64, 0.23, 10.3, 10.7, 11.0], "RPBE": [-0.72, 0.19, 10.7, 11.1, 11.4], "bonds_at_the_saddle": "Ir–C 3.10 Å", "log10_prefactor": 12.7}, {"step": "IrCp(CO)* → Ir(Cp)* + CO*", "rev-vdW-DF2": [-0.34, 0.12, 11.3, 11.5, 11.7], "r²SCAN+rVV10": [-0.4, 0.07, 11.7, 11.9, 12.0], "optB88-vdW": [-0.34, 0.12, 11.2, 11.5, 11.6], "RPBE": [-0.52, 0.08, 11.7, 11.9, 12.0], "bonds_at_the_saddle": "Ir–C 2.65 Å", "log10_prefactor": 12.5}, {"step": "Ir(Cp)* → Ir(cyclo[CCHCHCHCH])* + H*", "rev-vdW-DF2": [0.19, 1.12, 1.3, 3.1, 4.4], "r²SCAN+rVV10": [0.12, 1.07, 1.8, 3.6, 4.8], "optB88-vdW": [0.33, 1.28, -0.4, 1.7, 3.2], "RPBE": [0.43, 1.35, -1.2, 1.1, 2.7], "bonds_at_the_saddle": "C–H 1.41 Å", "log10_prefactor": 13.0}, {"step": "Ir(cyclo[CCHCHCHCH])* → Ir* + cyclo[CCHCHCHCH]*", "rev-vdW-DF2": [1.21, 1.31, -0.3, 2.1, 3.8], "r²SCAN+rVV10": [1.41, 1.52, -2.5, 0.3, 2.2], "optB88-vdW": [1.07, 1.19, 1.0, 3.2, 4.7], "RPBE": [1.3, 1.43, -1.5, 1.1, 2.9], "bonds_at_the_saddle": "Ir–C 2.63 Å", "log10_prefactor": 13.7}, {"step": "cyclo[CCHCHCHCH]* → cyclo[CCCHCHCH]* + H*", "rev-vdW-DF2": [-0.34, 0.47, 9.2, 9.9, 10.4], "r²SCAN+rVV10": [-0.44, 0.41, 9.9, 10.5, 10.9], "optB88-vdW": [-0.32, 0.5, 8.9, 9.7, 10.2], "RPBE": [-0.32, 0.5, 9.0, 9.7, 10.2], "bonds_at_the_saddle": "C–H 1.43 Å", "log10_prefactor": 14.1}, {"step": "cyclo[CCCHCHCH]* → CCHCHCHC*", "rev-vdW-DF2": [-0.34, 0.81, 4.7, 6.2, 7.2], "r²SCAN+rVV10": [-0.4, 0.86, 4.3, 5.8, 6.9], "optB88-vdW": [-0.27, 0.81, 4.8, 6.2, 7.2], "RPBE": [-0.35, 0.87, 4.1, 5.7, 6.8], "bonds_at_the_saddle": "C–C 2.25 Å", "log10_prefactor": 13.3}, {"step": "CO* → CO(g)", "times": "2", "rev-vdW-DF2": [2.19, 2.19, -6.7, -2.8, -0.1], "r²SCAN+rVV10": [2.42, 2.42, -9.0, -4.7, -1.7], "optB88-vdW": [2.11, 2.11, -5.8, -2.0, 0.6], "RPBE": [1.85, 1.85, -3.1, 0.2, 2.5], "log10_prefactor": 16.5}, {"step": "2 H* → H2*, with no saddle by assumption", "note": "Many starts of H2* fell apart as they relaxed on the learned potential PET-MAD, so the simulation lets it split and rejoin with no saddle, beside any path that has one. DFT didn't test that.", "reaction_energy_eV": {"rev-vdW-DF2": 1.2, "r²SCAN+rVV10": 1.43, "optB88-vdW": 1.09, "RPBE": 1.04}}, {"step": "H2* → H2(g)", "rev-vdW-DF2": [0.04, 0.04, 11.7, 11.6, 11.5], "r²SCAN+rVV10": [0.04, 0.04, 11.7, 11.6, 11.5], "optB88-vdW": [0.06, 0.06, 11.5, 11.5, 11.4], "RPBE": [-0.01, 0.0, 12.2, 12.0, 11.9], "log10_prefactor": 11.9}, {"step": "Ir* → Ir(s)", "reaction_energy_eV": {"rev-vdW-DF2": -1.71, "r²SCAN+rVV10": -1.82, "optB88-vdW": -1.55, "RPBE": -1.53}}]}, {"dose": "Al(CH3)3", "sum": "Al(CH3)3(g) → Al(CH3)* + 1/3 C2H2(g) + 4/3 CH4(g)", "steps": [{"step": "Al(CH3)3(g) → Al(CH3)3*", "rev-vdW-DF2": [-1.81, 0.0, 5.0, 4.9, 4.9], "r²SCAN+rVV10": [-2.07, 0.0, 5.0, 4.9, 4.9], "optB88-vdW": [-1.77, 0.0, 5.0, 4.9, 4.9], "RPBE": [-0.77, 0.0, 5.0, 4.9, 4.9]}, {"step": "Al(CH3)3* → Al(CH3)2* + CH3*", "note": "Its lowest proposed path had no saddle. Any further barrier is the height of a pose on that path over the lowest one.", "rev-vdW-DF2": [-0.26, 0.0, 13.0, 13.1, 13.1], "r²SCAN+rVV10": [-0.34, 0.0, 13.0, 13.1, 13.1], "optB88-vdW": [-0.17, 0.0, 13.0, 13.1, 13.1], "RPBE": [-0.28, 0.0, 13.0, 13.1, 13.1], "log10_prefactor": 13.1}, {"step": "Al(CH3)2* → Al(CH3)* + CH3*", "rev-vdW-DF2": [-0.39, 0.22, 11.0, 11.3, 11.6], "r²SCAN+rVV10": [-0.37, 0.15, 11.7, 11.9, 12.1], "optB88-vdW": [-0.41, 0.28, 10.4, 10.8, 11.1], "RPBE": [-0.46, 0.29, 10.2, 10.7, 11.0], "bonds_at_the_saddle": "Al–C 3.54 Å", "log10_prefactor": 13.2}, {"step": "CH3* → CH2* + H*", "times": "2/3", "rev-vdW-DF2": [-0.05, 0.48, 8.1, 8.8, 9.3], "r²SCAN+rVV10": [-0.17, 0.39, 9.1, 9.6, 10.0], "optB88-vdW": [0.07, 0.62, 6.6, 7.6, 8.2], "RPBE": [0.08, 0.59, 7.0, 7.8, 8.5], "bonds_at_the_saddle": "C–H 1.55 Å", "log10_prefactor": 13.0}, {"step": "CH2* → CH* + H*", "times": "2/3", "rev-vdW-DF2": [-0.15, 0.59, 7.9, 8.8, 9.5], "r²SCAN+rVV10": [-0.21, 0.63, 7.5, 8.5, 9.2], "optB88-vdW": [-0.09, 0.59, 7.9, 8.8, 9.5], "RPBE": [-0.16, 0.7, 6.7, 7.9, 8.7], "bonds_at_the_saddle": "C–H 1.48 Å", "log10_prefactor": 14.0}, {"step": "CH3* + H* → CH4*", "times": "4/3", "rev-vdW-DF2": [0.08, 0.73, 4.5, 5.8, 6.8], "r²SCAN+rVV10": [0.18, 0.71, 4.7, 6.0, 6.9], "optB88-vdW": [0.0, 0.77, 4.1, 5.5, 6.5], "RPBE": [-0.23, 0.7, 4.7, 6.1, 7.0], "bonds_at_the_saddle": "C–H 1.48 Å", "log10_prefactor": 12.3}, {"step": "CH4* → CH4(g)", "times": "4/3", "rev-vdW-DF2": [0.12, 0.12, 11.6, 11.6, 11.6], "r²SCAN+rVV10": [0.14, 0.14, 11.4, 11.5, 11.5], "optB88-vdW": [0.16, 0.16, 11.3, 11.3, 11.4], "RPBE": [-0.05, 0.0, 13.0, 13.1, 12.9], "log10_prefactor": 12.7}, {"step": "2 CH* → C2H2*", "times": "1/3", "rev-vdW-DF2": [-1.17, 0.81, 3.3, 4.8, 5.9], "r²SCAN+rVV10": [-1.2, 0.86, 2.7, 4.4, 5.5], "optB88-vdW": [-1.25, 0.73, 4.1, 5.5, 6.5], "RPBE": [-1.05, 0.98, 1.5, 3.4, 4.7], "bonds_at_the_saddle": "C–C 2.18 Å", "log10_prefactor": 12.0}, {"step": "C2H2* → C2H2(g)", "times": "1/3", "rev-vdW-DF2": [2.75, 2.75, -11.4, -6.5, -3.0], "r²SCAN+rVV10": [3.1, 3.1, -15.1, -9.5, -5.6], "optB88-vdW": [2.6, 2.6, -9.8, -5.1, -1.8], "RPBE": [2.08, 2.08, -4.2, -0.5, 2.1], "log10_prefactor": 17.7}]}, {"dose": "H2", "sum": "Ir(s) + Al(CH3)* + CCHCHCHC* + 2 H2(g) → IrAl(s) + CpH(g) + CH4(g)", "steps": [{"step": "CCHCHCHC* → cyclo[CCCHCHCH]*", "rev-vdW-DF2": [0.34, 1.15, 1.1, 3.2, 4.7], "r²SCAN+rVV10": [0.4, 1.26, 0.0, 2.3, 3.9], "optB88-vdW": [0.27, 1.08, 2.0, 3.9, 5.3], "RPBE": [0.35, 1.22, 0.4, 2.6, 4.2], "bonds_at_the_saddle": "C–C 2.25 Å", "log10_prefactor": 13.4}, {"step": "H2(g) → H2*", "times": "2", "rev-vdW-DF2": [-0.04, 0.0, 5.8, 5.7, 5.7], "r²SCAN+rVV10": [-0.04, 0.0, 5.8, 5.7, 5.7], "optB88-vdW": [-0.06, 0.0, 5.8, 5.7, 5.7], "RPBE": [0.01, 0.01, 5.8, 5.7, 5.7]}, {"step": "H2* → 2 H*, with no saddle by assumption", "times": "2", "note": "Many starts of H2* fell apart as they relaxed on the learned potential PET-MAD, so the simulation lets it split and rejoin with no saddle, beside any path that has one. DFT didn't test that.", "reaction_energy_eV": {"rev-vdW-DF2": -1.2, "r²SCAN+rVV10": -1.43, "optB88-vdW": -1.09, "RPBE": -1.04}}, {"step": "cyclo[CCCHCHCH]* + H* → cyclo[CCHCHCHCH]*", "rev-vdW-DF2": [0.34, 0.81, 3.6, 5.1, 6.2], "r²SCAN+rVV10": [0.44, 0.85, 3.2, 4.8, 5.9], "optB88-vdW": [0.32, 0.82, 3.5, 5.0, 6.1], "RPBE": [0.32, 0.81, 3.6, 5.1, 6.1], "bonds_at_the_saddle": "C–H 1.43 Å", "log10_prefactor": 12.2}, {"step": "cyclo[CCHCHCHCH]* + H* → (Cp)*", "rev-vdW-DF2": [-0.39, 0.52, 7.0, 8.0, 8.7], "r²SCAN+rVV10": [-0.38, 0.54, 6.9, 7.9, 8.5], "optB88-vdW": [-0.37, 0.55, 6.7, 7.7, 8.4], "RPBE": [-0.34, 0.52, 7.0, 8.0, 8.7], "bonds_at_the_saddle": "C–H 1.57 Å", "log10_prefactor": 12.6}, {"step": "(Cp)* + H* → CpH*", "rev-vdW-DF2": [-0.18, 0.85, 3.1, 4.7, 5.7], "r²SCAN+rVV10": [-0.25, 0.82, 3.5, 4.9, 5.9], "optB88-vdW": [-0.14, 0.95, 2.1, 3.8, 4.9], "RPBE": [-0.18, 0.94, 2.1, 3.8, 5.0], "bonds_at_the_saddle": "C–H 1.58 Å", "log10_prefactor": 12.1}, {"step": "CpH* → CpH(g)", "rev-vdW-DF2": [2.08, 2.08, -2.9, 0.8, 3.4], "r²SCAN+rVV10": [2.45, 2.45, -6.8, -2.4, 0.6], "optB88-vdW": [1.87, 1.87, -0.6, 2.7, 5.0], "RPBE": [0.84, 0.84, 10.4, 11.8, 12.7], "log10_prefactor": 19.1}, {"step": "Al(CH3)* + H* → AlH(CH3)*", "rev-vdW-DF2": [0.08, 0.24, 10.6, 11.0, 11.3], "r²SCAN+rVV10": [0.05, 0.23, 10.7, 11.1, 11.4], "optB88-vdW": [0.09, 0.27, 10.3, 10.7, 11.0], "RPBE": [0.07, 0.24, 10.6, 11.0, 11.3], "bonds_at_the_saddle": "Al–H 2.97 Å", "log10_prefactor": 13.1}, {"step": "AlH(CH3)* → AlH* + CH3*", "rev-vdW-DF2": [0.85, 1.44, -3.4, -0.8, 1.0], "r²SCAN+rVV10": [1.0, 1.5, -4.1, -1.4, 0.5], "optB88-vdW": [0.81, 1.48, -3.8, -1.2, 0.7], "RPBE": [1.03, 1.73, -6.5, -3.4, -1.2], "bonds_at_the_saddle": "Al–C 3.54 Å", "log10_prefactor": 11.8}, {"step": "AlH* → Al* + H*", "note": "Its top isn't a converged saddle, but is held where a learned potential's was.", "rev-vdW-DF2": [-0.11, 0.35, 9.6, 10.2, 10.7], "r²SCAN+rVV10": [-0.11, 0.36, 9.4, 10.1, 10.6], "optB88-vdW": [-0.04, 0.44, 8.6, 9.4, 10.0], "RPBE": [0.02, 0.48, 8.2, 9.1, 9.7], "log10_prefactor": 13.3}, {"step": "CH3* + H* → CH4*", "values": "as above"}, {"step": "CH4* → CH4(g)", "values": "as above"}, {"step": "Ir(s) + Al* → IrAl(s)", "reaction_energy_eV": {"rev-vdW-DF2": -0.97, "r²SCAN+rVV10": -1.13, "optB88-vdW": -0.99, "RPBE": -1.17}}]}]}, "competing_reactions": {"fastest_steps_of_each_reactant_and_ligand": {"IrCp(CO)2*": [{"step": "IrCp(CO)2* → IrCp(CO)* + CO*", "values": "as above"}, {"step": "IrCp(CO)2* → Ir(CO)2* + (Cp)*", "note": "Its top is the highest of several saddles.", "rev-vdW-DF2": [-0.11, 0.52, 8.4, 9.2, 9.8], "r²SCAN+rVV10": [-0.05, 0.61, 7.5, 8.5, 9.2], "optB88-vdW": [-0.17, 0.45, 9.1, 9.8, 10.4], "RPBE": [-0.08, 0.89, 4.4, 6.0, 7.1], "bonds_at_the_saddle": "Ir–C 2.75 Å", "log10_prefactor": 13.8}, {"step": "IrCp(CO)2* → Ir(cyclo[CCHCHCHCH])(CO)2* + H*", "rev-vdW-DF2": [-0.27, 0.68, 6.7, 7.7, 8.4], "r²SCAN+rVV10": [-0.24, 0.62, 7.3, 8.2, 8.9], "optB88-vdW": [-0.22, 0.8, 5.5, 6.7, 7.6], "RPBE": [-0.03, 0.9, 4.3, 5.7, 6.8], "bonds_at_the_saddle": "C–H 1.33 Å", "log10_prefactor": 13.7}, {"step": "IrCp(CO)2* → IrCp(CO)2(g)", "rev-vdW-DF2": [2.86, 2.86, -11.2, -6.0, -2.4], "r²SCAN+rVV10": [3.29, 3.29, -15.7, -9.7, -5.5], "optB88-vdW": [2.76, 2.76, -10.0, -5.0, -1.6], "RPBE": [1.23, 1.23, 6.2, 8.4, 9.9], "log10_prefactor": 19.2}], "Al(CH3)3*": [{"step": "Al(CH3)3* → Al(CH3)2* + CH3*", "values": "as above"}, {"step": "Al(CH3)3* → Al(CH3)3(g)", "rev-vdW-DF2": [1.81, 1.81, -1.0, 2.1, 4.3], "r²SCAN+rVV10": [2.07, 2.07, -3.7, -0.1, 2.4], "optB88-vdW": [1.77, 1.77, -0.5, 2.5, 4.7], "RPBE": [0.77, 0.77, 10.0, 11.3, 12.1], "log10_prefactor": 18.1}], "H2*": [{"step": "H2* → 2 H*, with no saddle by assumption", "values": "as above"}, {"step": "H2* → H2(g)", "values": "as above"}, {"step": "H2* → 2 H*", "rev-vdW-DF2": [-1.2, 0.11, 10.2, 10.4, 10.5], "r²SCAN+rVV10": [-1.43, 0.03, 11.0, 11.0, 11.1], "optB88-vdW": [-1.09, 0.13, 10.0, 10.2, 10.3], "RPBE": [-1.04, 0.21, 9.1, 9.5, 9.8], "bonds_at_the_saddle": "H–H 0.77 Å", "log10_prefactor": 11.3}], "(Cp)*": [{"step": "(Cp)* → cyclo[CCHCHCHCH]* + H*", "rev-vdW-DF2": [0.39, 0.91, 4.9, 6.4, 7.4], "r²SCAN+rVV10": [0.38, 0.91, 4.8, 6.4, 7.4], "optB88-vdW": [0.37, 0.92, 4.7, 6.3, 7.3], "RPBE": [0.34, 0.85, 5.5, 6.9, 7.9], "bonds_at_the_saddle": "C–H 1.57 Å", "log10_prefactor": 14.4}], "CO*": [{"step": "CO* → CO(g)", "values": "as above"}, {"step": "CO* → C* + O*", "rev-vdW-DF2": [1.5, 2.81, -17.1, -12.0, -8.4], "r²SCAN+rVV10": [1.54, 3.0, -19.1, -13.7, -9.8], "optB88-vdW": [1.4, 2.82, -17.2, -12.1, -8.5], "RPBE": [2.09, 3.19, -21.1, -15.4, -11.3], "bonds_at_the_saddle": "C–O 1.79 Å", "log10_prefactor": 12.7}], "CH3*": [{"step": "CH3* → CH2* + H*", "values": "as above"}, {"step": "CH3* → CH3(g)", "rev-vdW-DF2": [2.04, 2.04, -4.9, -1.3, 1.1], "r²SCAN+rVV10": [1.93, 1.93, -3.6, -0.3, 2.0], "optB88-vdW": [1.99, 1.99, -4.3, -0.9, 1.5], "RPBE": [1.58, 1.58, 0.1, 2.8, 4.6], "log10_prefactor": 16.6}]}, "the_precursor_alone": {"about": "One dose and purge of the precursor on the clean face at 400 °C, in rev-vdW-DF2's simulation.", "gases_given_off_less_taken_up_per_nm2": {"CO(g)": 7.9, "H2(g)": 5.1, "IrCp(CO)2(g)": -3.9}, "left_on_each_nm2": {"CCHCHCC*": 2.3, "CCHCHCHC*": 1.6, "Ir*": 0.065}, "one_of_its_routes": "IrCp(CO)2(g) → Ir(s) + CCHCHCHC* + 2 CO(g) + H2(g)", "steps": [{"step": "IrCp(CO)2(g) → IrCp(CO)2*", "values": "as above"}, {"step": "IrCp(CO)2* → IrCp(CO)* + CO*", "values": "as above"}, {"step": "IrCp(CO)* → Ir(Cp)* + CO*", "values": "as above"}, {"step": "Ir(Cp)* → Ir(cyclo[CCHCHCHCH])* + H*", "values": "as above"}, {"step": "Ir(cyclo[CCHCHCHCH])* → Ir* + cyclo[CCHCHCHCH]*", "values": "as above"}, {"step": "cyclo[CCHCHCHCH]* → cyclo[CCCHCHCH]* + H*", "values": "as above"}, {"step": "cyclo[CCCHCHCH]* → CCHCHCHC*", "values": "as above"}, {"step": "CO* → CO(g)", "times": "2", "values": "as above"}, {"step": "2 H* → H2*, with no saddle by assumption", "values": "as above"}, {"step": "H2* → H2(g)", "values": "as above"}, {"step": "Ir* → Ir(s)", "values": "as above"}]}, "by_thermodynamics": {"about": "Each reactant's most favourable overall reaction by itself or with the film, whatever its rate, among the calculated solids and this network's gases, by rev-vdW-DF2's free energy at 300 °C.", "IrCp(CO)2": {"reaction": "4/3 IrAl(s) + IrCp(CO)2(g) → 2/3 Al2O3(s) + 7/3 Ir(s) + 23/4 C(s) + 5/4 CH4(g)", "electronic energy, and free energy at 200, 300 and 400 °C with each gas at 1 bar, in eV": {"rev-vdW-DF2": [-8.05, -7.51, -7.39, -7.27], "r²SCAN+rVV10": [-8.5, -7.96, -7.85, -7.73], "optB88-vdW": [-8.4, -7.86, -7.74, -7.62], "RPBE": [-5.38, -4.83, -4.72, -4.6]}, "agreement": "The functionals agree on the sign at 300 °C, where they differ by up to 3.13 eV, or 45% of its mean size."}, "Al(CH3)3": {"reaction": "1/2 IrAl(s) + Al(CH3)3(g) → 1/2 IrAl3(s) + 3/4 C(s) + 9/4 CH4(g)", "electronic energy, and free energy at 200, 300 and 400 °C with each gas at 1 bar, in eV": {"rev-vdW-DF2": [-1.64, -1.99, -2.07, -2.14], "r²SCAN+rVV10": [-1.73, -2.08, -2.16, -2.23], "optB88-vdW": [-1.52, -1.87, -1.94, -2.01], "RPBE": [-1.53, -1.87, -1.95, -2.02]}, "agreement": "The functionals agree on the sign at 300 °C, where they differ by up to 0.22 eV, or 11% of its mean size."}, "H2": "none"}, "decomposition_in_the_gas": {"method": "Single points in Gaussian bases in our DFT code, on PBE0-D3(BJ) structures, for the single steps that a search with the learned potential OrbMol-v2 found likeliest. Saddles have transition-state theory's rates, and bonds that break without one a ceiling, from rejoining at every collision. The rates are for 10 Pa of the vapour in 100 Pa of N2, and are forward ones alone, so less is lost where the products rejoin. Surfaces, chains and routes of several steps aren't counted, and can be far faster. Against 5 measured rates of silanes' and aluminium alkyls' eliminations at high pressure, the rates were off by a mean factor of 18.1 in ωB97M-V, 19.8 in PBE0-D3(BJ) and 86.0 in r²SCAN-D4. As free-energy barriers, in ωB97M-V, 8 differences between them of over 0.2 eV (0.68 on average) were 29% off, and 100% had the right sign. So ωB97M-V missed our pass mark (tenfold, with differences under 50% off and 85% right in sign). No transition metal's rate was checked, nor the slowing at low pressure. These rates aren't in the simulation.", "IrCp(CO)2": {"fastest_at_400_°C": "IrCp(CO)2 → IrCp(CO) + CO", "doubts": ["Some of these results are doubtful; see the notes after them."], "log10 of a ceiling on the calculated channels' forward rate per second at 200, 300 and 400 °C": {"ωB97M-V": [-11.3, -6.1, -2.4], "PBE0-D3(BJ)": [-14.3, -8.5, -4.5], "r²SCAN-D4": [-14.4, -8.6, -4.6], "ωB97M(2)": [-14.0, -8.3, -4.4], "CCSD(T)": [-12.7, -7.2, -3.4]}, "notes_on_the_results": {"doubts": ["The fastest channel, IrCp(CO)2 → IrCp(CO) + CO, needs a change of spin, so its real rate may be lower by many powers of ten."]}}, "Al(CH3)3": {"fastest_at_400_°C": "Al(CH3)3 → Al(CH3)2 + CH3", "log10 of a ceiling on the calculated channels' forward rate per second at 200, 300 and 400 °C": {"ωB97M-V": [-21.6, -14.8, -9.9], "PBE0-D3(BJ)": [-18.9, -12.6, -8.1], "r²SCAN-D4": [-17.6, -11.4, -7.1], "ωB97M(2)": [-21.1, -14.3, -9.6], "CCSD(T)": [-20.3, -13.7, -9.0]}}, "H2": {"fastest_at_400_°C": "H2 → 2 H", "log10 of a ceiling on the calculated channels' forward rate per second at 200, 300 and 400 °C": {"ωB97M-V": [-39.8, -31.6, -25.8], "PBE0-D3(BJ)": [-38.0, -30.1, -24.5], "r²SCAN-D4": [-39.4, -31.3, -25.6], "ωB97M(2)": [-39.8, -31.6, -25.8], "CCSD(T)": [-40.2, -31.9, -26.1]}}}}, "simulated_growth": {"about": "Simulated every 25 °C. Growth is the metal's atoms a nm² in the last cycle, and counts from 0.15. It's unlimited, as in chemical vapour deposition, if it's over 30 or if a dose of the precursor by itself still deposits over a quarter as much after 200 to 1,900 s of it, on the shared steps, which lack any traps or routes that this cycle's add. That deposit may then still be changing, by tenfold or more. What one reactant deposits otherwise is named at about that share, and etching is a net loss of the metal. Such rates assume an endless supply of gas. Self-limited growth needn't be saturated, since the cycle may clear the residues that stop a reactant by itself. A window is where growth is self-limited, the metal's share of the deposit is within 9 at.% of the film's, the precursor doesn't go on depositing with its residues, and no foreign solid is named. One is named only if it's favoured at the end of every dose (in unlimited growth, of the precursor's), among the elements and the incomplete set of compounds, nearly all binary, that were calculated. The face also has to hold over one atom a nm² of each of its foreign elements, even if only in whole ligands, so a solid may be favoured within a window too. Of several, the one that gains most for each of its atoms is named, though another may be more stable. Where the cycles swing, and no solid passes that test in all of them, one that passes it in over half of them is named. Wherever growth passed those tests as self-limited, up to five cycles were also run with the precursor's dose 100 times as long, and likewise with that of any co-reactant with Al or Zn. The precursor's part of a deposit is its metal, and that co-reactant's is all the rest. Unless that part was then under 4.5 atoms a nm², or under 7.5 times the usual growth, whole runs followed with the dose 10 and 100 times as long, and one that swings gives its mean. A rise from one length to the next is steep if each usual dose's length adds over 0.15 atoms a nm², and over a quarter of the usual growth. Growth doesn't count as self-limited where that part passes 45 atoms a nm² (80 for the precursor on a metal, with a co-reactant of Si or B, or with one of Al or Zn where the precursor alone deposits under 0.15) with or after a steep rise, even if it then levels off. Where the hundredfold dose gave under 45, but over 13.5 and over 22.5 times the usual growth, a dose 1,000 times as long was run too, which counts only if its own rise is steep. All those runs start from the clean face, which a longer dose can poison sooner, so a rise can be missed. The amounts are given up to 400 °C, and not for the further runs. All four functionals put every checked deposition from a halide, a carbonyl or RuO4 too far uphill, by about half of its enthalpy's mean size, so a lack of growth, or etching, may be false even where they agree.", "doubt": "The precursor's carbon has no sink in the model's main runs, so any that stays shuts the face, and limits the growth by assumption. A lack of deposition by the precursor alone, or a window's upper end, is therefore no sign that it's stable. In the other limit, if its carbon can also become graphite with no barrier, which may be too easy, the precursor alone first goes on depositing at 475 °C in rev-vdW-DF2. Only bare C atoms and chains become graphite, so any other fragments can jam the face, and delay that by over 100 K. Growth counts as self-limited at 475 to 550 °C in r²SCAN+rVV10; 450 to 525 °C in RPBE, but may not be saturated, since at up to 100 K less the deposit rises steeply with a longer dose.", "rev-vdW-DF2": {"outcomes": {"50 to 75 °C": "no growth of IrAl, with solid Al2O3 favoured", "100 °C": "no growth of IrAl", "125 °C": "self-limited growth, off the film's composition, with solid Al2O3 favoured", "150 °C": "self-limited growth, off the film's composition", "175 to 250 °C": "self-limited growth, off the film's composition, with solid C favoured", "275 to 450 °C": "self-limited growth, with solid C favoured", "475 to 500 °C": "self-limited growth", "525 °C": "self-limited growth, off the film's composition", "550 °C": "self-limited growth, off the film's composition; a dose converts or removes nearly all of the main solid within reach, so the amounts may depend on that assumed depth", "575 °C": "self-limited growth, off the film's composition", "600 to 625 °C": "growth, off the film's composition; the co-reactant by itself, from the clean face, goes on depositing its own metal", "650 °C": "growth, off the film's composition; a dose converts or removes nearly all of the main solid within reach, so the amounts may depend on that assumed depth; the co-reactant by itself, from the clean face, goes on depositing its own metal"}, "°C": [100, 150, 200, 250, 300, 350, 400], "Ir in a cycle": [0, 1.8, 2.0, 2.0, 4.1, 5.6, 6.1], "Al in a cycle": [0, 0, 0.042, 0.73, 4.4, 6.9, 8.1], "Ir from the precursor alone, with no sink for its carbon": [0.0068, 0.026, 0, 0, 0, 0, 0], "Ir from the precursor alone, if its residues can form solids, and its carbon graphite, with no barrier": [0.0068, 0.026, 0, 0, 0, 0, 0], "atoms from Al(CH3)3 alone, in one dose after a long exposure of the clean face": [0, 0, 0, 0.025, 0.33, 0, 0], "C left in broken ligands by its first dose": [6.7, 7.5, 14, 20, 20, 20, 20], "at_100_°C_where_the_cycles_give_no_growth": {"left_on_each_nm2": {"Al(CH3)*": 7.0, "H*": 5.9, "Ir(Cp)*": 2.4, "IrCp(CO)*": 0.74}, "most_limiting_step": "The face is still slowly filling with C, of which the doses remove less than they bring."}}, "r²SCAN+rVV10": {"outcomes": {"50 °C": "no growth of IrAl", "75 to 125 °C": "no growth of IrAl, with solid Al2O3 favoured", "150 to 200 °C": "no growth of IrAl", "225 to 275 °C": "self-limited growth, off the film's composition", "300 to 400 °C": "self-limited growth", "425 °C": "growth; the deposit rises steeply with a longer dose of Al(CH3)3, to several layers", "450 °C": "growth, off the film's composition; a dose converts or removes nearly all of the main solid within reach, so the amounts may depend on that assumed depth; the deposit rises steeply with a longer dose of Al(CH3)3, to several layers", "475 to 550 °C": "self-limited growth, off the film's composition", "575 °C": "growth, off the film's composition; the deposit rises steeply with a longer dose of Al(CH3)3, to several layers", "600 °C": "growth, off the film's composition; the co-reactant by itself, from the clean face, goes on depositing its own metal", "625 to 650 °C": "growth, off the film's composition; a dose converts or removes nearly all of the main solid within reach, so the amounts may depend on that assumed depth; the co-reactant by itself, from the clean face, goes on depositing its own metal"}, "°C": [100, 150, 200, 250, 300, 350, 400], "Ir in a cycle": [0, 0.024, 0.078, 1.9, 2.8, 5.4, 6.4], "Al in a cycle": [0, 0, 0, 0.15, 2.2, 5.8, 7.4], "Ir from the precursor alone, with no sink for its carbon": [0, 0, 0.028, 0, 0, 0, 0], "Ir from the precursor alone, if its residues can form solids, and its carbon graphite, with no barrier": [0, 0, 0.028, 0, 0, 0, 0], "atoms from Al(CH3)3 alone, in one dose after a long exposure of the clean face": [0, 0, 0, 0, 0, 0.083, 1.0], "atoms a nm² in a cycle with longer doses of Al(CH3)3": {"400 °C": {"times as long": [1, 10, 100], "Ir": [6.4, 6.5, 7.1], "Al": [7.4, 16, 100]}}, "earlier_cycles_that_did_grow_where_the_last_doesn't,_if_ten_or_more": {"175 °C": 16}, "where_the_layer_swings_from_cycle_to_cycle_so_that_the_last_ones'_mean_is_given": "500 °C", "C left in broken ligands by its first dose": [4.0, 6.2, 10, 15, 20, 20, 20], "at_200_°C_where_the_cycles_give_no_growth": {"left_on_each_nm2": {"Al(CH3)*": 6.5, "H*": 5.7, "Ir(Cp)*": 3.2, "Ir(cyclo[CCHCHCHCH])*": 0.64}, "most_limiting_step": "Ir(cyclo[CCHCHCHCH])* → Ir* + cyclo[CCHCHCHCH]*, in the dose and purge of Al(CH3)3. Its barrier on the bare face is 1.52 eV. Made ten times faster both ways, it raises the growth a few cycles later from 0.078 to 0.61, the most of 17 tried that pile up no residue. Over the last 20 of 200 more cycles the mean growth is 0.61 with that haste, and 0.078 without. It makes a bare adatom, which real growth may not need."}}, "optB88-vdW": {"outcomes": {"50 °C": "no growth of IrAl, with solid Al2O3 favoured", "75 to 125 °C": "no growth of IrAl", "150 °C": "self-limited growth, off the film's composition", "175 to 275 °C": "self-limited growth, off the film's composition, with solid C favoured", "300 to 425 °C": "self-limited growth, with solid C favoured", "450 to 475 °C": "self-limited growth", "500 to 550 °C": "self-limited growth, off the film's composition", "575 to 600 °C": "growth, off the film's composition; a dose converts or removes nearly all of the main solid within reach, so the amounts may depend on that assumed depth; the deposit rises steeply with a longer dose of Al(CH3)3, to several layers", "625 to 650 °C": "growth, off the film's composition; the deposit rises steeply with a longer dose of Al(CH3)3, to several layers"}, "°C": [100, 150, 200, 250, 300, 350, 400], "Ir in a cycle": [0, 0.45, 2.1, 2.4, 3.2, 5.7, 6.7], "Al in a cycle": [0, 0, 0.029, 0.32, 3.1, 6.1, 8.6], "Ir from the precursor alone, with no sink for its carbon": [0.009, 0.011, 0, 0, 0, 0, 0], "Ir from the precursor alone, if its residues can form solids, and its carbon graphite, with no barrier": [0.009, 0.011, 0, 0, 0, 0, 0], "C left in broken ligands by its first dose": [3.5, 3.7, 16, 20, 20, 20, 20], "at_125_°C_where_the_cycles_give_no_growth": {"left_on_each_nm2": {"Al(CH3)*": 6.8, "Ir(Cp)*": 3.9, "H*": 1.6}, "most_limiting_step": "Ir(cyclo[CCHCHCHCH])* → Ir* + cyclo[CCHCHCHCH]*, in the dose and purge of Al(CH3)3. Its barrier on the bare face is 1.19 eV. Made ten times faster both ways, it raises the growth a few cycles later from 0.019 to 0.097, the most of 9 tried that pile up no residue. Over the last 20 of 200 more cycles the mean growth is 0.097 with that haste, and 0.019 without. It makes a bare adatom, which real growth may not need."}}, "RPBE": {"outcomes": {"50 °C": "no growth of IrAl, with solid C favoured", "75 to 175 °C": "no growth of IrAl", "200 °C": "no growth of IrAl, with solid C favoured", "225 to 350 °C": "self-limited growth, off the film's composition, with solid C favoured", "375 to 400 °C": "self-limited growth, with solid C favoured", "425 °C": "growth, with solid C favoured; the deposit rises steeply with a longer dose of Al(CH3)3, to several layers", "450 °C": "self-limited growth, off the film's composition, with solid C favoured", "475 °C": "self-limited growth, off the film's composition; a dose converts or removes nearly all of the main solid within reach, so the amounts may depend on that assumed depth", "500 to 550 °C": "self-limited growth, off the film's composition", "575 °C": "self-limited growth, off the film's composition; a dose converts or removes nearly all of the main solid within reach, so the amounts may depend on that assumed depth", "600 to 650 °C": "growth, off the film's composition; a dose converts or removes nearly all of the main solid within reach, so the amounts may depend on that assumed depth; the co-reactant by itself, from the clean face, goes on depositing its own metal"}, "°C": [100, 150, 200, 250, 300, 350, 400], "Ir in a cycle": [0, 0, 0.13, 0.32, 0.34, 0.36, 0.97], "Al in a cycle": [0, 0, 0, 0, 0.0087, 0.15, 0.98], "Ir from the precursor alone, with no sink for its carbon": [0, 0, 0.028, 0, 0, 0, 0], "Ir from the precursor alone, if its residues can form solids, and its carbon graphite, with no barrier": [0, 0, 0.028, 0, 0, 0, 0.068], "atoms a nm² in a cycle with longer doses of Al(CH3)3": {"375 °C": {"times as long": [1, 10, 100], "Ir": [0.4, 0.86, 0.51], "Al": [0.4, 1.1, 9.3]}, "400 °C": {"times as long": [1, 10, 100, 1000], "Ir": [0.97, 0.56, 0.64, 0.74], "Al": [0.98, 3.0, 27, 77]}}, "C left in broken ligands by its first dose": [0, 0.1, 1.2, 7.5, 12, 12, 12], "at_200_°C_where_the_cycles_give_no_growth": {"left_on_each_nm2": {"Al(CH3)*": 5.9, "Ir(Cp)*": 1.1, "CCHCHCHC*": 0.93, "Ir(cyclo[CCHCHCHCH])*": 0.12}, "most_limiting_step": "Ir(cyclo[CCHCHCHCH])* → Ir* + cyclo[CCHCHCHCH]*, in the dose and purge of Al(CH3)3. Its barrier on the bare face is 1.43 eV. Made ten times faster both ways, it raises the growth a few cycles later from 0.13 to 0.23, the most of 10 tried that pile up no residue. Over the last 20 of 200 more cycles the mean growth is 0.22 with that haste, and 0.13 without. It makes a bare adatom, which real growth may not need."}}, "rev-vdW-DF2, if every adsorbate crowds every other": {"50 to 175 °C": "no growth of IrAl", "200 to 650 °C": "self-limited growth, off the film's composition"}}, "one_simulated_cycle": {"about": "Cycle 100 of rev-vdW-DF2's simulation at 275 °C, on each nm². Only the largest amounts are given.", "doses": [{"dose": "IrCp(CO)2", "gases_given_off_less_taken_up": {"CO(g)": 5.9, "IrCp(CO)2(g)": -2.9, "H2(g)": 2.5, "C2H2(g)": 0.24, "CH4(g)": 0.0061}, "left_after_its_purge": {"CCHCHCHC*": 3.7, "Al(CH3)*": 3.5, "Al(CH3)(Cp)*": 0.53, "Al(Cp)*": 0.39, "CCHCHC*": 0.22}, "change_in_solids": {"Ir(s)": 2.9, "IrAl(s)": 0.09}}, {"dose": "Al(CH3)3", "gases_given_off_less_taken_up": {"H2(g)": 4.4, "Al(CH3)3(g)": -3.5, "C2H2(g)": 2.5, "CH4(g)": 1.4, "Al(CH3)2Cp(g)": 0.9, "CH3(g)": 0.063, "AlCp(g)": 0.023}, "left_after_its_purge": {"Al(CH3)*": 6.3, "CCHCHCHC*": 3.7, "CCHCHC*": 0.22}, "change_in_solids": {"IrAl(s)": 0.69, "Ir(s)": -0.69}}, {"dose": "H2", "gases_given_off_less_taken_up": {"H2(g)": -3.9, "CpH(g)": 2.0, "CH4(g)": 1.7, "C2H4(g)": 0.033, "cyclo[CH2CH2CH2CHCH](g)": 0.0062}, "left_after_its_purge": {"Al(CH3)*": 4.5, "CCHCHCHC*": 1.7, "CCHCHC*": 0.19, "C2*": 0.056}, "change_in_solids": {"IrAl(s)": 1.8, "Ir(s)": -1.8}}]}, "simulated_window_up_to_400_°C": {"rev-vdW-DF2": "none", "r²SCAN+rVV10": "300 to 400 °C", "optB88-vdW": "none", "RPBE": "none", "agreement": "The functionals disagree on whether there is one.", "rev-vdW-DF2, if every adsorbate crowds every other": "none", "what the precursor's own deposition leaves of each window if its carbon can also become graphite with no barrier": {"r²SCAN+rVV10": "300 to 400 °C"}, "self-limited growth, without the window's other conditions": {"rev-vdW-DF2": "125 to 400 °C", "r²SCAN+rVV10": "225 to 400 °C", "optB88-vdW": "150 to 400 °C", "RPBE": "225 to 400 °C"}}}